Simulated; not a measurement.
{"formula": "C15H12Cl2O2", "space_group": "P-1", "property": "effective masses", "method": {"name": "r²SCAN+rVV10 without spin–orbit coupling or phonons, as the bare bands' conductivity masses, averaged over each edge's carriers at 300 K", "program": "The DFT code and BoltzTraP2 26.3.1", "known_error": "We have no test on crystals of molecules or on bands as narrow as its electrons', whose masses depend strongly on the functional, and whose real carriers often hop as small polarons."}, "notes": ["A carrier's mass is the harmonic mean over directions.", "The distance to the next band is the least at one k-point, among the states within 0.1 eV of the edge.", "A density-of-states mass gives the effective density of states at 300 K, and can lie under the conductivity mass where a band isn't parabolic.", "Coordinates of k are in the reciprocal axes of the conventional cell.", "The remaining notes are on the crystal's structure and ground state.", "In a crystal of molecules, the gap in r²SCAN+rVV10 was typically 35 to 45% narrower than by G₀W₀ in our tests."], "structure": {"cell": {"a": 5.912, "b": 8.713, "c": 13.185, "alpha": 91.31, "beta": 94.14, "gamma": 110.33}, "sites": [["C", "2i", 0.0219, 0.3876, 0.3003], ["C", "2i", 0.0654, 0.679, 0.6095], ["C", "2i", 0.0739, 0.5049, 0.7468], ["C", "2i", 0.0951, 0.1014, 0.6324], ["C", "2i", 0.1666, 0.1606, 0.7425], ["C", "2i", 0.1706, 0.9669, 0.882], ["C", "2i", 0.2496, 0.6404, 0.5682], ["C", "2i", 0.254, 0.4591, 0.7057], ["C", "2i", 0.2632, 0.8594, 0.9311], ["C", "2i", 0.267, 0.0416, 0.7948], ["C", "2i", 0.3406, 0.5311, 0.6159], ["C", "2i", 0.351, 0.337, 0.753], ["C", "2i", 0.4496, 0.1026, 0.196], ["C", "2i", 0.4526, 0.8255, 0.8912], ["C", "2i", 0.4582, 1.0062, 0.7567], ["H", "2i", -0.0126, 0.7601, 0.5716], ["H", "2i", 0.0023, 0.156, 0.7771], ["H", "2i", 0.0215, 0.9931, 0.9123], ["H", "2i", 0.1616, 0.356, 0.2656], ["H", "2i", 0.1719, 0.0374, 0.4586], ["H", "2i", 0.1891, 0.8027, 0.9994], ["H", "2i", 0.3207, 0.6938, 0.4985], ["H", "2i", 0.3054, 0.1326, 0.2275], ["H", "2i", 0.4026, 0.3677, 0.8341], ["H", "2i", 0.4827, 0.4986, 0.5838], ["H", "2i", 0.4662, 0.9392, 0.3117], ["H", "2i", 0.5132, 0.3399, 0.7173], ["O", "2i", 0.1352, 0.9877, 0.3864], ["O", "2i", 0.2412, 0.1295, 0.5672], ["Cl", "2i", 0.0332, 0.5694, 0.1376], ["Cl", "2i", 0.4289, 0.3097, 0.0498]], "relaxed_in": "r²SCAN+rVV10", "starting_structure": "a measured one from the Crystallography Open Database"}, "values": {"electron_mass_mₑ": 11, "electron_masses_by_direction_mₑ": {"at 3° from [101]": 5.3, "at 6° from the normal to the ac plane": 23, "at 24° from a": 32}, "electron_density_of_states_mass_mₑ": 10, "effective_density_of_conduction_states_at_300_K_per_cm3": 7.9e+20, "conduction_bottom_at": "near k = (−0.39, 0.31, 0.33)", "distance_to_the_next_conduction_band_eV": 0.04, "hole_mass_mₑ": 2.6, "hole_masses_by_direction_mₑ": {"at 4° from b": 1.4, "at 17° from the normal to the ab plane": 2.4, "at 22° from the normal to the bc plane": 36}, "hole_density_of_states_mass_mₑ": 3.5, "effective_density_of_valence_states_at_300_K_per_cm3": 1.7e+20, "valence_top_at": "Γ", "distance_to_the_next_valence_band_eV": 0.14}, "ground_state": {"method": "r²SCAN+rVV10", "program": "dft", "energy_above_hull_meV_per_atom": 187, "magnetic_order": "none"}, "notes_on_the_results": {"notes": ["The remaining notes are on the crystal's structure and ground state.", "Its volume ends 7% smaller than in the measured structure from which it began. The calculation leaves out thermal and zero-point expansion."]}, "run_times": {"this_property": ["r²SCAN+rVV10 single point with band energies, 6 runs (62 atoms, 24 k-points): from 14 s (bands at 1 k-point) to 80 s (bands at 320 k-points) on 16 vCPUs, summing to 4.8 min.", "BoltzTraP2, band interpolation and Boltzmann transport (62 atoms, 9 bands, 380 irreducible k-points): 7 s on 4 vCPUs (Intel Xeon).", "Together these used 78 vCPU-minutes."]}}